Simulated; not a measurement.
{"film": "amorphous InGaZnO₄", "defect": "one added H", "method": "Plane-wave PAW DFT in VASP 6.6.1, with the potentials In_d, Ga_d_GW, Zn, O and H, at 450 eV, in a periodic amorphous cell of about 72 metal atoms, made self-consistent at the one k-point (¼, ¼, ¼). Each run begins with a rough one in PBEsol, which in a charged cell gives a BRMIX warning, as it starts from neutral atoms. Every run is a single point at a structure that r²SCAN relaxed in our DFT code, in a cell that a learned potential had quenched. A defect's structure is a minimum from a search about one site. It needn't be the lowest there, nor its charge the stable one. The cell has one defect for about 100 O, and a uniform background cancels any charge. Its O are matched to the perfect film's by the least movement, which also names any vacant site, and a distance from the defect is from the nearest of that site and its H. r²SCAN and LAK are meta-GGAs, and HSE06 is a screened hybrid. A shift is a core electron's binding energy, as XPS sees it, less its element's mean in the perfect cell. An initial-state shift has no hole, and is that of the depth of r²SCAN's 1s level, for the metals too. A shift with the hole comes from the cost in total energy of taking an electron from one atom's O 1s, In 3d, Ga 2p or Zn 2p shell and out of the cell, while the valence electrons relax, without spin, and the atoms and the other core electrons are held. That cost less the 1s level's depth is set against its mean over eight O, or two atoms of that metal, drawn at random from the perfect cell, and the difference is added to the initial-state shift. A defect's cell is aligned with the perfect one on the levels of the half of the atoms that lie furthest from the defect. The atoms described are any hydroxyl's O, the nearest metal to any H on metal and, where electrons are trapped, the nearby metal or pair of metals whose spheres gain most s electrons in r²SCAN. Beside an H, those must also match the metals that hold the electrons in our DFT code. If that leaves no O or no metal, the most changed one is added, which is that within 4 Å whose 1s level the defect moves most, up or down. In, Ga and Zn count as bonded to O within 2.65, 2.35 and 2.5 Å, and to H within 2.45, 2.2 and 2.25, and H to O within 1.3.", "film's_making": "The film is modelled by 8 cubic, periodic and stoichiometric cells of 168 atoms, with no surface and no hydrogen of their own. A learned potential cooled each from a melt, at 10 K/ps from 1,900 to 700 K, at no pressure. r²SCAN relaxed the cells to zero pressure, though a cube keeps a shear stress of about 1 GPa, and aged them: it put a vacancy (neutral, and +2) or a proton at each O, or a hydride beside each metal atom, relaxed, undid that and relaxed again, and kept any form that was over 0.04 eV lower with no O–O or metal–metal bond. A wider search can still find lower ones. A sputtered or ALD film isn't made so, and its structure may differ.", "known_errors": "An initial-state shift can have the wrong sign beside a defect: in our first 450 or so defects, r²SCAN's hole added 0.4 to 1.0 eV at a hydroxyl, and took 0.3 to 1.0 eV from a metal with trapped electrons, 0.2 ± 0.1 from a hydride's metal and 0.1 ± 0.2 from an O beside a vacancy. Beside a charged defect that was alone, with no free carriers, the shifts would be roughly 0.2 eV higher for each positive charge and lower for each negative one, which can be 100% of them, and that isn't added. The few drawn atoms leave the zero of the shifts with a hole unsure by about 0.04 eV, or 8% of a shift of 0.5 eV. In five defects' cells, a cutoff of 600 eV or four k-points moved r²SCAN's shifts by at most 0.01 eV, or 2% of their mean size. Between gases, such shifts were within about 5% of those of PySCF with all electrons, though each metal had only two or three gases. No larger cell was tried, and no second code has repeated a film.", "lab_check": "Against hydroxyls' measured O 1s shifts in eight crystalline hydroxides and oxyhydroxides, r²SCAN's were 14% (0.16 eV) off on average, mostly too small, which passes our bar of 25%. LAK's and HSE06's were 12% off. In amorphous InGaZnO₄, ZnGa₂O₄ and ZnAl₂O₄, seven separations of O 1s from a metal's line, less the same in that metal's own oxide, were 92% (0.23 eV) off in r²SCAN, which misses that bar, though the sources themselves scatter by 0.1 to 0.3 eV. The shifts of metal–metal bonds in GaSe and InSe had the right sign and were 33% too small, but are too few for a test. No shift at a vacancy or a hydride was checked.", "series": "XPS shifts: added H atoms in amorphous InGaZnO₄", "cell": {"name": "cell 4, site 136", "atoms_with_no_defect": "In24 Ga24 Zn24 O96", "side_Å": 12.96, "film's_density_g/cm³": 5.84}, "charge": "+1", "hydrogen_is": "a hydroxyl", "atoms_within_4_Å_of_the_defect_or_described_below,_by_their_numbers_in_this_cell,_xyz_in_Å": "H 168: 0.00 0.00 0.00; O 117: 0.77 0.20 -0.56; O 105: -1.19 -1.90 -0.40; In 8: 0.70 -1.91 -1.30; O 139: -1.75 1.07 -1.63; In 1: 1.00 2.42 -0.10; O 87: 1.72 -0.43 2.30; Ga 31: -0.06 1.01 -2.75; O 151: -2.25 1.16 1.49; In 2: 2.94 -0.49 0.51; O 136: -0.38 -0.92 -2.87; Ga 33: -2.26 2.04 -0.20; O 88: 0.31 2.42 1.84; O 131: 1.87 -2.44 0.45; In 18: -2.48 -0.94 -1.77; O 156: 2.91 1.56 0.40; O 148: 0.60 2.69 -2.15; O 108: -1.03 3.49 -0.28; Ga 37: -1.31 2.18 2.69; In 23: -1.55 -3.29 1.07; In 9: 1.43 1.33 3.29; Zn 51: -3.51 -0.31 1.57; O 91: 3.40 -1.14 -1.51; In 16: 1.62 -2.48 2.60", "about_this_form": ["A wider search in r²SCAN has since found a lower form at this site and charge."], "atoms": [{"line": "O 1s of atom 117", "is": "a hydroxyl's O", "neighbours_(and_how_many_O_each_metal_has)": "In at 2.23 Å (5 O), In at 2.28 Å (6 O), In at 2.52 Å (6 O); H at 0.974 Å", "from_the_defect_Å": 0.97, "in_the_perfect_film": "Ga at 2.03 Å (6 O), In at 2.12 Å (5 O), In at 2.18 Å (6 O), In at 2.50 Å (6 O)", "moved_from_there_Å": 0.48, "initial-state_shift_in_r²SCAN_eV": 0.86, "of_which_the_change_from_the_perfect_film_eV": 1.41, "shift_with_the_hole_eV": {"r²SCAN": 1.45, "LAK": 1.61, "HSE06": 1.46}}, {"line": "In 3d of atom 8", "is": "the most changed metal within 4 Å", "neighbours": "O at 2.09, 2.09, 2.15, 2.17 and 2.23 Å; nearest metal Ga at 3.20 Å", "from_the_defect_Å": 2.42, "in_the_perfect_film": "O at 2.06, 2.12, 2.15, 2.16 and 2.17 Å; nearest metal In at 3.14 Å", "moved_from_there_Å": 0.17, "initial-state_shift_in_r²SCAN_eV": 0.54, "of_which_the_change_from_the_perfect_film_eV": 0.44, "shift_with_the_hole_eV": {"r²SCAN": 0.47, "LAK": 0.54, "HSE06": 0.48}}], "other_atoms_within_4_Å": {"columns": "the atom (and its neighbours), its distance from the defect in Å, its initial-state shift in r²SCAN, and the change in that from the perfect film, in eV", "rows": ["O 105 (In3) 2.27 -0.19 0.24", "O 139 (InGa2) 2.62 -0.09 0.23", "In 1 (6 O) 2.62 0.08 0.11", "O 87 (In3) 2.90 -0.63 0.09", "Ga 31 (5 O, was 6 O) 2.93 0.10 0.36", "O 151 (Ga2Zn) 2.94 0.51 0.07", "In 2 (6 O) 3.03 -0.29 0.06", "O 136 (In3Ga) 3.04 0.33 0.36", "Ga 33 (4 O) 3.05 0.28 0.13", "O 88 (In2Ga) 3.06 -0.31 0.04", "O 131 (In3Ga) 3.11 0.26 0.01", "In 18 (6 O) 3.19 -0.04 0.22", "O 156 (In2Ga) 3.32 -0.29 0.04", "O 148 (InGa2Zn) 3.49 0.06 0.27", "O 108 (InGa2Zn) 3.65 0.41 0.13", "Ga 37 (4 O) 3.70 0.14 0.07", "In 23 (6 O) 3.79 0.07 0.09", "In 9 (5 O) 3.83 -0.36 0.04", "Zn 51 (4 O) 3.86 0.03 0.02", "O 91 (In2Ga) 3.90 -0.30 0.17", "In 16 (5 O) 3.95 0.28 0.01"]}, "initial-state_shifts_in_r²SCAN_of_the_cell's_95_O_other_than_a_hydroxyl's": {"mean_change_from_the_perfect_film_of_the_11_within_4_Å_eV": 0.15, "greatest_eV": {"here": 1.19, "at_the_same_sites_in_the_perfect_film": 1.13}, "number_over_+0.8_eV": {"here": 1, "at_the_same_sites_in_the_perfect_film": 1}}, "rough_addition_to_the_shifts_beside_the_defect_if_it_were_alone,_with_no_background_or_free_carriers,_as_a_point_charge_in_the_film's_calculated_static_permittivity_eV": 0.2, "mean_seconds_for_one_hole_on_16_vCPUs,_with_the_last_two_starting_from_r²SCAN's_orbitals": {"the start in PBEsol": 233, "r²SCAN": 369, "LAK": 454, "HSE06": 2572}, "run_times": ["r²SCAN ground state, with core levels and field gradients, in VASP, 2 runs (168 to 169 atoms): 938 to 1,881 s each on 16 vCPUs (AMD EPYC, Intel Xeon).", "single points with a core hole in r²SCAN, then LAK, then HSE06, in VASP, 2 runs (169 atoms): 3,356 to 3,902 s each on 16 vCPUs (AMD EPYC).", "LAK ground state, with core levels and field gradients, in VASP (169 atoms): 926 s on 16 vCPUs (Intel Xeon).", "HSE06 ground state, with core levels and field gradients, in VASP (169 atoms): 3,874 s on 16 vCPUs (AMD EPYC)."]}